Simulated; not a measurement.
{"material": "amorphous As₃₉S₄₀Se₂₁", "nominal_atomic_percent": {"As": 39.0, "S": 40.0, "Se": 21.0}, "how_its_cells_were_made": "A learned potential (a NEP) cooled 6 melts of about 100 atoms (starting temperature 1200 K) at 0.7 K/ps, under 0.3 GPa, and another, PET-MAD, annealed them. VASP, in r²SCAN+rVV10 without spin, then relaxed each glass's atoms and volume at 0 K. The melts were cooled under a load, which was chosen to bring six trial glasses near their measured densities. So fast a quench leaves more disorder than a real glass has, and the composition may really crystallise or unmix.", "cell": "Number 1 of 6. One cell's values scatter about the glass's.", "atoms_in_the_cell": {"As": 38, "S": 39, "Se": 21}, "structure": {"method": "A learned potential's quench, last relaxed in r²SCAN+rVV10 by our DFT code.", "cubic_cell_side_angstrom": 13.883, "positions_angstrom": {"As": [[10.04, 1.68, 1.99], [13.14, 4.81, 4.79], [2.67, 8.51, 1.64], [0.15, 9.66, 12.6], [8.72, 0.4, 12.7], [1.47, 1.14, 1.24], [9.08, 11.73, 2.26], [5.1, 9.58, 12.98], [12.67, 4.63, 1.53], [5.73, 11.54, 9.77], [3.31, 3.12, 13.34], [1.25, 13.34, 7.13], [1.65, 13.76, 4.11], [9.23, 10.24, 9.46], [9.24, 5.55, 12.06], [12.61, 5.29, 9.51], [11.41, 8.94, 0.29], [4.44, 12.99, 7.08], [5.64, 6.08, 8.65], [2.91, 5.86, 5.83], [7.38, 12.06, 5.31], [10.3, 6.49, 3.47], [7.41, 8.76, 6.78], [13.66, 0.36, 10.29], [10.47, 1.96, 5.56], [2.52, 13.58, 12.12], [2.74, 10.24, 4.46], [3.28, 3.76, 8.48], [8.02, 3.89, 3.51], [11.87, 13.27, 7.56], [11.83, 9.29, 6.4], [9.05, 3.54, 8.87], [11.72, 9.59, 3.26], [0.27, 3.67, 11.95], [2.72, 9.76, 10.48], [0.94, 7.93, 8.08], [5.05, 5.77, 3.29], [6.54, 4.92, 13.85]], "S": [[7.47, 8.86, 9.05], [5.77, 3.61, 3.4], [13.19, 9.59, 8.13], [4.96, 13.6, 9.25], [4.49, 8.47, 11.1], [2.67, 1.94, 11.49], [7.26, 6.61, 12.5], [8.43, 3.69, 11.05], [11.73, 13.1, 9.85], [6.14, 0.0, 5.92], [8.83, 5.74, 8.4], [1.31, 12.83, 9.34], [13.47, 6.18, 2.99], [10.99, 5.29, 5.29], [9.44, 9.78, 3.42], [12.48, 10.95, 4.93], [2.61, 1.67, 3.14], [11.99, 10.88, 1.42], [0.62, 3.98, 9.73], [5.66, 7.32, 6.69], [9.93, 0.56, 7.27], [3.13, 13.73, 0.37], [1.9, 4.89, 12.93], [10.46, 5.2, 1.59], [3.38, 5.92, 9.12], [5.99, 10.46, 6.17], [3.04, 0.87, 6.8], [2.74, 9.31, 8.24], [2.86, 5.34, 3.62], [1.05, 8.31, 11.05], [0.21, 13.38, 12.37], [9.9, 12.3, 12.81], [1.21, 9.74, 2.82], [8.11, 6.15, 3.86], [8.2, 0.66, 0.97], [11.78, 9.55, 12.05], [3.11, 10.15, 0.02], [0.28, 13.42, 2.31], [1.93, 4.0, 6.61]], "Se": [[10.2, 0.21, 3.9], [4.6, 6.02, 0.87], [1.08, 7.51, 5.69], [6.78, 11.89, 2.96], [5.54, 3.93, 7.56], [8.21, 2.88, 5.71], [11.41, 3.24, 8.96], [4.43, 8.98, 3.28], [12.83, 2.93, 3.24], [13.5, 1.23, 7.18], [10.74, 1.8, 12.64], [10.02, 10.74, 7.21], [12.56, 5.54, 11.89], [7.99, 12.31, 9.34], [9.97, 6.7, 10.03], [3.56, 12.36, 3.65], [8.59, 10.91, 13.88], [13.68, 7.94, 0.37], [5.52, 11.86, 12.16], [5.33, 3.68, 12.15], [11.82, 0.85, 0.6]]}}, "density": {"method": "The volume that VASP's r²SCAN+rVV10 gave after the learned potential's quench.", "known_error": "It was about 4% under the measured density in 32 chalcogenide glasses and films.", "g_per_cm3": 3.57}, "thermal_conductivity": {"method": "Calculated by the harmonic theory of Allen and Feldman, in r²SCAN+rVV10 without spin, by our plane-wave PAW DFT code. That relaxed the cell's atoms again at its volume, to 0.003 eV/Å, and found its force constants by perturbation theory, at 300 eV and Γ. They were interpolated to 4×4×4 wavevectors, with the long-ranged forces of the Born charges. A mode's diffusivity sums its couplings to the others by the heat flux, and we gave that sum's delta function a Gaussian's standard deviation of 0.52 meV, which is four spacings of the lower half of the modes. The modes have Bose–Einstein statistics, and the structure is frozen at every temperature. Anharmonicity, the long free paths of sound waves, any electrons' heat and a film's interfaces are left out.", "known_error": "It usually reads low, and it failed its check on changes. For about 35 chalcogenide glasses and films at room temperature, it gave a median of about 0.75 of the measured value, and 0.6 to 1.15 for eight in ten. Most bulk selenides read about 0.7, as did Ge₂Sb₂Te₅, the best-measured film, while one laboratory's films and two Te-rich glasses mostly read high. It followed the changes among bulk Ge–Ga–Se glasses, but among like tellurides it did worse than assuming none. Other temperatures are unchecked, and many such glasses soften or crystallise below 600 K.", "at_300_k_w_per_m_k": 0.168, "along_x_y_and_z_at_300_k_w_per_m_k": [0.195, 0.118, 0.19], "by_temperature_w_per_m_k": {"100 K": 0.144, "150 K": 0.156, "200 K": 0.162, "250 K": 0.166, "300 K": 0.168, "400 K": 0.17, "500 K": 0.171, "600 K": 0.171}}, "dielectric_response": {"method": "Perturbation theory in r²SCAN+rVV10 by our DFT code, on one shifted k-point, with the ions' part from the harmonic modes at Γ. One soft mode can dominate that part in a cell.", "known_error": "These weren't checked against measurements, and defect levels in a quenched cell's gap can inflate them. In 99 chalcogenide cells the electronic constant was a median 6% above that of a method in VASP, and the static one 9%.", "electronic_dielectric_constant": 6.72, "static_dielectric_constant": 9.39, "mean_born_charges_e": {"As": 1.96, "S": -1.34, "Se": -1.04}}, "run_times": ["r²SCAN+rVV10 relaxation, perturbation theory with a field and Allen–Feldman sums in our DFT code (98 atoms): 751 s on 16 vCPUs (AMD EPYC)."]}